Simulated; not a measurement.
{"formula": "CuCr4VSe8", "space_group": "F-43m", "property": "effective masses", "method": {"name": "r²SCAN without spin–orbit coupling or phonons, as the bare bands' conductivity masses, averaged over each edge's carriers at 300 K", "program": "The DFT code and BoltzTraP2 26.3.1", "known_error": "We have no test on magnets, whose masses depend strongly on the functional."}, "notes": ["The distance to the next band is the least at one k-point, among the states within 0.1 eV of the edge.", "A density-of-states mass is that of one band with both spins which would hold as many carriers.", "Spin–orbit coupling splits a degenerate valence top, and in our tests on nine cubic crystals made the holes' density-of-states mass 1.8 times lighter.", "The moments are held in their order, which a real crystal may have lost at 300 K. Another order, even of nearly the same energy, can halve or double a heavy mass.", "The remaining notes are on the crystal's structure and ground state.", "r²SCAN can choose the wrong magnetic order, or give one to a crystal that really has none."], "caution": "Some of these results are doubtful; see the notes after them.", "values": {"electron_mass_mₑ": 1.7, "electron_density_of_states_mass_mₑ": 2.2, "effective_density_of_conduction_states_at_300_K_per_cm3": 8.3e+19, "conduction_bottom_at": "X", "distance_to_the_next_conduction_band_of_its_spin_eV": 0.09, "distance_to_the_conduction_bottom_of_the_other_spin_eV": 0.95, "hole_mass_mₑ": 0.56, "hole_density_of_states_mass_mₑ": 2.7, "effective_density_of_valence_states_at_300_K_per_cm3": 1.1e+20, "valence_top_at": "L", "distance_to_the_next_valence_band_of_its_spin_eV": 0.0, "distance_to_the_valence_top_of_the_other_spin_eV": 0.34}, "structure": {"cell": {"a": 10.51}, "sites": [["Cu", "4a", 0, 0, 0], ["Cr", "16e", 0.6281, 0.6281, 0.6281], ["V", "4c", 0.25, 0.25, 0.25], ["Se", "16e", 0.3837, 0.3837, 0.3837], ["Se", "16e", 0.8671, 0.8671, 0.8671]], "relaxed_in": "r²SCAN", "starting_structure": "a calculated one from the Open Quantum Materials Database"}, "ground_state": {"method": "r²SCAN", "program": "dft", "energy_above_hull_meV_per_atom": 19, "magnetic_order": "ferromagnetic"}, "notes_on_the_results": {"notes": ["Two bands of one spin meet at the valence top.", "The gap of these bands, 0.30 eV, is well under HSE06's, 0.94, but HSE06 can overstate the gaps of such compounds, so either may be the nearer.", "The real crystal may be a metal, without these band edges.", "The remaining notes are on the crystal's structure and ground state.", "Without a U, the gap in r²SCAN of a compound with moments on an open d shell can be several times too narrow."]}, "run_times": {"this_property": ["r²SCAN single point with band energies, 2 runs (14 atoms, 5×5×5 k-mesh, spin-polarised): 24 s (bands at 1 k-point) and 43 s (bands at 16 k-points) on 4 vCPUs (AMD EPYC).", "r²SCAN single point with band energies, 5 runs (14 atoms, 5×5×5 k-mesh, spin-polarised): from 38 s (bands at 92 k-points) to 2.0 min (bands at 320 k-points) on 16 vCPUs (AMD EPYC), summing to 6.3 min.", "BoltzTraP2, band interpolation and Boltzmann transport (14 atoms, 9 bands, 566 irreducible k-points): 14 s on 4 vCPUs (AMD EPYC).", "Together these used 1.8 vCPU-hours."]}}